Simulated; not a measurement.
{"subject": "Segregation of Al in place of Si to the Σ9 (221)[1-10] symmetric tilt boundary of CoSi2 (fluorite)", "series": ["Guests in place of Si at the Σ9 (221)[1-10] symmetric tilt boundary of CoSi2 (fluorite), in which the guest changes", "Al in place of Si at the grain boundaries of CoSi2 (fluorite), in which the boundary changes"], "method": "Plane-wave PAW r²SCAN, at a cutoff of 510 eV, with no spin–orbit coupling, zero-point energy or entropy. The periodic cell has 252 sites and one guest for every 1.27 nm² of the boundary, 11.3 Å from its images. Its size is fixed, and its second boundary, whose atoms are held, is 12.5 Å away. The learned potential PET-MAD proposed forms at the boundary from 55 starts. r²SCAN relaxed 7 of those forms, mostly the likeliest to be lowest. The perfect crystal, in a cell of 96 sites, was searched likewise. Throughout, the perfect crystal included, the guest replaces one Si atom. It may prefer another sort of site, which isn't compared here. A guest beside a vacancy wasn't tried, and a large one may lie lower there. Relaxations ran to 0.015 eV/Å, looser than the program's default, on 4 k-points with a Gaussian smearing of 0.25 eV. Each energy is a single point on 20 k-points, at a smearing of 0.15 eV, with a search for lower electronic states, extrapolated to no smearing. In those the program solves a few k-points and interpolates to the rest, which isn't its default, and the search's trials take a coarser mesh. The other cells' meshes are about as dense. The other methods are such single points on r²SCAN's lowest structures, scaled to their own volume of CoSi2: PBEsol (390 eV, lengths × 0.9993) and RPBE (390 eV, lengths × 1.0144). Neighbours are an element's atoms up to 1.25 times as far as its nearest. A segregation energy is a form's energy less that of the guest's lowest form in the perfect crystal, so a negative one means that the boundary binds it. Whether the guest would dissolve or precipitate isn't tested.", "known_errors": "In our tests on 6 cases in conducting compounds, twice the area moved the lowest segregation energy by 0.03 eV on average (3% of the mean size, and at most 0.05 eV), and the change in the work of separation by 0.02 eV on average (2% of the mean size, and at most 0.03 eV). Harder searches on other potentials found a form over 0.05 eV lower, in the bulk or at the boundary, in 1 of 20 random cases, and on the faces in 1 of 20. The wider cells were of NiAl, RuAl and TiN, the searches were in those, ZrN and TaN, and neither had a silicide or an antisite. ", "lab_check": "Too few measurements could be compared to pass or fail our segregation energies in conducting compounds. Against the only one, a loosely measured free energy in NiAl, r²SCAN bound the guest too strongly, by 438% of the measured size.", "clean_boundary": {"method": "r²SCAN", "crystal": "fluorite", "sigma": 9, "disorientation_deg": 38.94, "energy_J_m2": 0.974, "excess_volume_A": 0.09, "work_of_separation_J_m2": 2.75, "roomiest_hole_radius_A": 2.41, "roomiest_hole_radius_in_the_bulk_A": 2.3, "repeat_in_coincidence_cells": 1, "found_by": "A search of 718 trials on interatomic potentials, ranked by the learned PET-MAD, varied the grains' slide, the boundary's number of atoms and its repeat, at the crystal's composition. r²SCAN relaxed the lowest candidates, and this is the lowest of those that ended soundly, or the simplest that ties with it. Another form lies within 3% of its energy."}, "in_the_perfect_crystal": [{"form": "in place of Si", "r²SCAN": {"site_without_the_guest": {"neighbours": "4 Co at a mean 2.30 Å and 6 Si at a mean 2.66 Å", "Voronoi_volume_A3": 13.5}, "guest_to_neighbours_A": {"Co": [2.37, 2.37, 2.37, 2.37], "Si": [2.65, 2.66, 2.66, 2.66, 2.66, 2.66]}, "guest_Voronoi_volume_A3": 13.9, "largest_move_of_the_host_A": 0.07, "guest_Bader_charge_e": 2.2}}], "at_the_boundary": [{"form": "in place of Si, 0.8 Å from the plane (the roomiest site)", "such_places_per_nm2": 4.72, "r²SCAN": {"site_without_the_guest": {"neighbours": "4 Co at a mean 2.36 Å and 6 Si at a mean 2.69 Å", "Voronoi_volume_A3": 14.7}, "guest_to_neighbours_A": {"Co": [2.42, 2.42, 2.43, 2.53], "Si": [2.65, 2.65, 2.67, 2.67, 2.8, 2.8, 3.12]}, "guest_Voronoi_volume_A3": 15.4, "largest_move_of_the_host_A": 0.12, "guest_Bader_charge_e": 2.12, "segregation_energy_eV": -0.39}}, {"form": "in place of Si, 3.6 Å from the plane", "such_places_per_nm2": 4.72, "r²SCAN": {"site_without_the_guest": {"neighbours": "4 Co at a mean 2.32 Å and 6 Si at a mean 2.61 Å", "Voronoi_volume_A3": 13.1}, "guest_to_neighbours_A": {"Co": [2.34, 2.37, 2.37, 2.45], "Si": [2.54, 2.54, 2.63, 2.64, 2.65, 2.66]}, "guest_Voronoi_volume_A3": 13.6, "largest_move_of_the_host_A": 0.08, "guest_Bader_charge_e": 2.23, "segregation_energy_eV": -0.1}}, {"form": "in place of Si, 2.7 Å from the plane", "such_places_per_nm2": 4.72, "r²SCAN": {"site_without_the_guest": {"neighbours": "4 Co at a mean 2.32 Å and 6 Si at a mean 2.62 Å", "Voronoi_volume_A3": 13.1}, "guest_to_neighbours_A": {"Co": [2.32, 2.4, 2.43, 2.43], "Si": [2.61, 2.61, 2.62, 2.62, 2.64, 2.65]}, "guest_Voronoi_volume_A3": 13.5, "largest_move_of_the_host_A": 0.1, "guest_Bader_charge_e": 2.2, "segregation_energy_eV": -0.1}}, {"form": "in place of Si, 0.2 Å from the plane", "such_places_per_nm2": 4.72, "r²SCAN": {"site_without_the_guest": {"neighbours": "3 Co at a mean 2.24 Å and 4 Si at a mean 2.53 Å", "Voronoi_volume_A3": 14.2}, "guest_to_neighbours_A": {"Co": [2.33, 2.33, 2.33], "Si": [2.39, 2.6, 2.64, 2.65]}, "guest_Voronoi_volume_A3": 14.9, "largest_move_of_the_host_A": 0.11, "guest_Bader_charge_e": 2.08, "segregation_energy_eV": 0.04}}, {"form": "in place of Si, 2.8 Å from the plane", "such_places_per_nm2": 4.72, "r²SCAN": {"site_without_the_guest": {"neighbours": "4 Co at a mean 2.27 Å and 6 Si at a mean 2.69 Å", "Voronoi_volume_A3": 13.5}, "guest_to_neighbours_A": {"Co": [2.32, 2.35, 2.35, 2.39], "Si": [2.62, 2.66, 2.67, 2.67, 2.73, 2.73]}, "guest_Voronoi_volume_A3": 14.0, "largest_move_of_the_host_A": 0.14, "guest_Bader_charge_e": 2.21, "segregation_energy_eV": 0.05}}, {"form": "in place of Si, 2.0 Å from the plane", "such_places_per_nm2": 4.72, "r²SCAN": {"site_without_the_guest": {"neighbours": "3 Co at a mean 2.24 Å and 5 Si at a mean 2.55 Å", "Voronoi_volume_A3": 13.9}, "guest_to_neighbours_A": {"Co": [2.25, 2.36, 2.36], "Si": [2.42, 2.57, 2.57, 2.63, 2.71]}, "guest_Voronoi_volume_A3": 15.0, "largest_move_of_the_host_A": 0.14, "guest_Bader_charge_e": 2.04, "segregation_energy_eV": 0.11}}, {"form": "in place of Si, 1.1 Å from the plane (the tightest site)", "such_places_per_nm2": 4.72, "r²SCAN": {"site_without_the_guest": {"neighbours": "4 Co at a mean 2.22 Å and 5 Si at a mean 2.61 Å", "Voronoi_volume_A3": 12.9}, "guest_to_neighbours_A": {"Co": [2.23, 2.28, 2.28, 2.36], "Si": [2.52, 2.62, 2.62, 2.66, 2.66]}, "guest_Voronoi_volume_A3": 13.4, "largest_move_of_the_host_A": 0.08, "guest_Bader_charge_e": 2.17, "segregation_energy_eV": 0.36}}], "lowest_form": {"segregation_energy_eV": {"r²SCAN": -0.39, "PBEsol": -0.36, "RPBE": -0.33}, "agreement": "The methods agree on the sign. In r²SCAN, PBEsol and RPBE the boundary binds the guest. They span 0.06 eV, or 15% of the largest."}, "cohesion": {"method": "The cell is parted at the weakest cut that was found for the clean boundary (others may be as weak) by 13 Å of vacuum, with a dipole correction, and relaxed. The change in the work of separation is the guest's energy on the faces less that in its lowest form at the boundary (Rice and Wang's measure), so a positive one strengthens it and a negative one embrittles it. This is ideal brittle parting, with no plasticity, and it matters only as far as the guest gathers there. r²SCAN relaxed 8 of the potential's forms on the faces.", "lab_check": "Too few measurements could be compared to pass or fail our changes to cohesion in conducting compounds. r²SCAN had the right sign for 0 of 2 guests that mechanical tests find to strengthen NiAl's boundaries, or for 2 of 2 with the guest left where the cut finds it. No other compound was checked.", "with_the_guest_in_its_lowest_form_on_or_just_under_either_face": {"form": "in place of Si, 1.5 Å beneath the outermost plane of a face that ends in Co and Si, though open to the vacuum", "r²SCAN": {"site_without_the_guest": {"neighbours": "3 Co at a mean 2.28 Å and 4 Si at a mean 2.64 Å"}, "guest_to_neighbours_A": {"Co": [2.36, 2.36, 2.4], "Si": [2.66, 2.7, 2.73, 2.73]}, "largest_move_of_the_host_A": 0.09, "guest_Bader_charge_e": 1.76, "change_in_work_function_eV": -0.04, "segregation_energy_eV": -0.07}, "change_in_work_of_separation_eV_per_guest": {"r²SCAN": 0.32, "PBEsol": 0.27, "RPBE": 0.34}, "at_this_coverage": {"r²SCAN": {"J_m2": 0.04, "percent_of_the_clean_work": 1.5}}, "agreement": "The methods agree on the sign. In r²SCAN, PBEsol and RPBE it raises the work of separation of the boundary. They span 0.07 eV, or 21% of the largest."}, "with_the_guest_left_where_that_cut_finds_it": {"form": "in place of Si, 0.7 Å beneath the outermost plane of a face that ends in Co and Si, though open to the vacuum", "r²SCAN": {"site_without_the_guest": {"neighbours": "3 Co at a mean 2.27 Å and 4 Si at a mean 2.62 Å"}, "guest_to_neighbours_A": {"Co": [2.36, 2.39, 2.39], "Si": [2.64, 2.68, 2.69, 2.69]}, "largest_move_of_the_host_A": 0.12, "guest_Bader_charge_e": 1.73, "change_in_work_function_eV": -0.03, "segregation_energy_eV": -0.07}, "change_in_work_of_separation_eV_per_guest": {"r²SCAN": 0.32, "PBEsol": 0.28, "RPBE": 0.35}, "at_this_coverage": {"r²SCAN": {"J_m2": 0.04, "percent_of_the_clean_work": 1.5}}, "agreement": "The methods agree on the sign. In r²SCAN, PBEsol and RPBE it raises the work of this parting, which isn't the easiest. They span 0.07 eV, or 20% of the largest."}}, "structure": {"about": "The lowest form at the boundary, relaxed in r²SCAN, in Å, from the guest outwards. The boundary is normal to z.", "cell": [[11.276, 0.0, 0.0], [0.0, 11.276, 0.0], [0.0, 0.0, 24.979]], "atoms": "Al 0.00 0.00 0.00; Co 1.91 -1.46 0.23; Co -1.91 -1.46 0.23; Co 0.00 0.45 -2.39; Co 0.00 1.09 2.28; Si 0.00 2.33 -1.25; Si 0.00 -2.59 0.56; Si -1.87 -0.07 1.91; Si 1.87 -0.07 1.91; Si 1.86 -0.82 -1.92; Si -1.86 -0.82 -1.92; Si 0.01 2.94 1.04; Si 0.00 -0.83 3.55; Si 3.75 -0.09 0.00; Si -3.75 -0.09 0.00; Si 1.89 1.69 -2.79; Si -1.89 1.69 -2.79; Si -1.88 -3.31 -1.06; Si 1.88 -3.31 -1.06; Si 0.00 -1.45 -3.70; Si -1.88 2.31 2.70; Si 1.89 2.31 2.70; Co 1.88 -2.12 2.92; Co -1.88 -2.12 2.92; Co 1.89 3.57 -1.34; Co -1.90 3.57 -1.34; Si 0.00 -3.38 2.79; Co 3.76 0.42 -2.31; Co -3.76 0.42 -2.30; Co -3.76 1.08 2.18; Co 3.76 1.08 2.18; Si 3.75 2.30 -1.20; Si -3.76 2.30 -1.20; Co 0.00 -4.55 -0.53; Si 3.78 -2.61 0.57; Si -3.78 -2.61 0.57; Co 1.87 -2.71 -3.26; Co -1.88 -2.71 -3.26; Si -0.01 1.04 -4.60; Co -1.87 4.16 1.39; Co 1.88 4.16 1.39; Si 0.00 1.69 4.48; Si 0.00 -3.94 -2.80; Si -3.76 3.00 1.05; Si 3.77 3.00 1.05; Si 0.00 4.85 -1.92; Si 3.76 -0.82 3.53; Si -3.76 -0.82 3.53; Si 3.75 -1.45 -3.69; Si -3.76 -1.45 -3.69; Si 0.00 5.49 1.62; Co 0.00 -0.25 5.72; Si 1.88 -1.49 5.23; Si -1.88 -1.49 5.23; Si -3.75 -3.37 2.80; Si 3.76 -3.37 2.80; Co 1.88 2.30 -4.98; Co -1.89 2.30 -4.98; Co 5.64 -1.42 0.20; Si 1.88 4.18 -3.62; Si -1.89 4.18 -3.62; Si -1.88 5.58 -0.26; Si 1.88 5.58 -0.26; Co -3.76 -4.55 -0.54; Co 3.76 -4.55 -0.54; Si -5.63 -0.06 1.89; Si 3.75 1.03 -4.56; Co -0.01 -0.83 -5.93; Si -3.77 1.03 -4.56; Co 1.88 2.92 4.90; Co -1.89 2.92 4.90; Si 5.64 -0.83 -1.95; Si 3.76 1.68 4.44; Si -3.76 1.68 4.44; Si 3.75 -3.94 -2.80; Si -3.76 -3.94 -2.80; Si 1.87 -2.08 -5.46; Si -1.89 -2.08 -5.46; Si 1.87 -3.98 4.38; Si -1.88 -3.98 4.38; Si -1.88 4.78 3.54; Si 1.88 4.78 3.54; Si 3.76 4.85 -1.92; Si -3.77 4.85 -1.92; Si -0.01 3.56 -5.42; Si 5.63 1.68 -2.77; Co 0.00 -5.25 3.91; Si 1.88 1.02 6.20; Si -1.89 1.02 6.20; Si 1.87 0.44 -6.33; Si -1.89 0.44 -6.33; Si 5.64 -3.31 -1.07; Si -5.64 2.32 2.69; Co -5.64 -2.11 2.89; Si 1.87 -4.59 -4.58; Si -1.89 -4.59 -4.58; Si 0.00 4.18 5.32; Co 5.63 3.55 -1.31; Co -0.01 5.43 -4.08; Co 3.76 -0.24 5.69; Co -3.76 -0.24 5.69; Si -3.75 5.50 1.62; Si 3.75 5.50 1.62; Co 5.64 -2.71 -3.26; Co 3.75 -0.83 -5.92; Co -3.77 -0.83 -5.92; Co -5.63 4.18 1.40; Si -0.01 -2.12 7.04; Si 3.76 3.56 -5.42; Si -3.77 3.56 -5.42; Co -3.76 -5.24 3.91; Co 3.76 -5.24 3.91; Co 1.87 -3.36 6.57; Co -1.88 -3.36 6.57; Si 0.00 -4.63 6.16; Si 3.76 4.18 5.32; Si -3.76 4.18 5.32; Si -0.01 -2.70 -7.28; Co 3.76 5.43 -4.08; Co -3.77 5.43 -4.08; Si 5.64 -1.49 5.21; Co 5.63 2.30 -4.96; Si 5.63 4.17 -3.61; Si -0.01 0.42 7.92; Si -5.64 5.58 -0.26; Si 1.87 2.92 -7.19; Si -1.89 2.92 -7.19; Co 5.64 2.91 4.89; Co 1.87 -3.95 -6.80; Co -1.89 -3.95 -6.80; Si 5.63 -2.08 -5.46; Si -0.01 -0.22 -8.12; Si 1.88 3.55 7.09; Si -1.89 3.55 7.09; Si 5.64 -3.98 4.38; Si -0.01 -5.21 -6.30; Si -5.64 4.79 3.55; Si 3.75 -2.11 7.03; Si -3.76 -2.11 7.03; Si 5.63 1.02 6.20; Si 5.63 0.44 -6.32; Si 3.75 -4.63 6.16; Si -3.76 -4.63 6.16; Si 5.63 -4.59 -4.59; Si 3.75 -2.70 -7.27; Si -3.77 -2.70 -7.27; Co -0.01 4.18 -7.61; Si 3.75 0.42 7.91; Si -3.77 0.42 7.91; Co 1.87 1.68 8.42; Co -1.89 1.68 8.42; Co 1.87 1.05 -8.58; Co -1.89 1.05 -8.58; Si 3.75 -0.22 -8.11; Co -0.01 4.80 7.54; Si -3.77 -0.22 -8.11; Si 3.75 -5.21 -6.30; Si -3.77 -5.21 -6.30; Si -0.01 2.30 -8.94; Co 5.63 -3.36 6.57; Co -0.01 -1.47 9.23; Si -0.01 2.93 8.89; Si 1.87 -2.73 8.79; Si -1.89 -2.73 8.80; Co 3.75 4.18 -7.61; Co -3.77 4.18 -7.61; Si 5.63 2.92 -7.18; Co 5.63 -3.95 -6.80; Si 1.87 -5.21 7.94; Si -1.89 -5.21 7.94; Co 3.75 4.80 7.54; Co -3.77 4.80 7.54; Si 5.63 3.55 7.08; Si 1.87 -3.38 -8.97; Si -1.89 -3.38 -8.97; Co -0.01 -2.09 -9.58; Si 1.87 -0.24 9.68; Si -1.89 -0.24 9.68; Si 1.87 5.41 -8.07; Si -1.89 5.41 -8.07; Si 1.86 -0.82 -9.69; Si -1.89 -0.82 -9.69; Si 3.75 2.30 -8.93; Si -3.77 2.30 -8.93; Co 3.75 -1.47 9.22; Co -3.77 -1.47 9.22; Si 3.75 2.93 8.89; Si -3.77 2.93 8.89; Co 5.63 1.68 8.41; Co 5.62 1.05 -8.57; Co 3.74 -2.09 -9.58; Co -3.77 -2.09 -9.58; Si 5.63 -2.73 8.79; Si -0.01 4.77 -9.81; Si 1.87 2.25 10.58; Si -1.89 2.25 10.58; Si 5.63 -5.21 7.94; Si -0.01 -3.35 10.55; Si 5.62 -3.38 -8.97; Si -0.01 5.42 9.72; Si 1.86 1.57 -10.87; Si -1.89 1.57 -10.87; Si 5.63 -0.23 9.68; Si 5.62 5.42 -8.07; Si 5.62 -0.82 -9.69; Co 1.87 -4.59 10.19; Co -1.89 -4.59 10.19; Si -0.01 -4.12 -10.61; Si -0.01 -0.87 11.42; Co -0.01 2.90 -11.09; Si 3.74 4.77 -9.81; Si -3.77 4.77 -9.81; Si 3.75 -3.35 10.55; Si -3.77 -3.35 10.55; Co -0.01 3.55 11.19; Co 1.86 -5.27 -10.33; Si 3.75 5.42 9.72; Co -1.89 -5.27 -10.33; Si -3.77 5.42 9.72; Si 3.74 -4.12 -10.61; Si -3.77 -4.12 -10.61; Si 3.74 -0.87 11.42; Co 3.74 2.90 -11.09; Si -3.77 -0.87 11.42; Co -3.77 2.90 -11.09; Co 1.86 0.37 11.94; Co -1.89 0.37 11.94; Si 1.86 -1.57 -11.92; Si -1.89 -1.57 -11.92; Si 5.63 2.25 10.58; Si 1.86 4.07 -11.44; Si -1.89 4.07 -11.44; Si -0.01 1.52 12.22; Co 3.75 3.55 11.19; Co -3.77 3.55 11.19; Si 5.62 1.57 -10.87; Si 1.86 4.81 11.30; Si -1.89 4.81 11.30; Co 5.63 -4.59 10.19; Co -0.01 -2.74 -12.28; Si 3.74 1.52 12.22; Si -3.77 1.52 12.22; Co 5.62 -5.27 -10.33; Co 3.74 -2.74 -12.28; Co -3.77 -2.74 -12.28; Co 5.62 0.37 11.94; Si 1.86 -4.07 12.48; Si -1.89 -4.07 12.48; Si 5.62 -1.57 -11.92; Si 5.62 4.07 -11.44; Si 5.62 4.81 11.30; Si 5.62 -4.07 12.48"}, "run_times": ["relaxations with the learned potential PET-MAD, which propose the guest's sites, 3 runs (96 to 252 atoms): 41 to 390 s each on 16 vCPUs (Intel Xeon).", "r²SCAN relaxation, 2 runs (96 atoms): 70 to 95 s each on 8 vCPUs (AMD EPYC).", "r²SCAN single point, with a search for lower electronic states, in the DFT code, 2 runs (96 atoms): 477 to 539 s each on 8 vCPUs (AMD EPYC).", "PBEsol stresses of the perfect crystal, for its lattice, in the DFT code (3 atoms): 6 s on 16 vCPUs (AMD EPYC).", "PBEsol single point, with a search for lower electronic states, in the DFT code, 2 runs (96 atoms): 174 to 176 s each on 8 vCPUs (AMD EPYC).", "RPBE stresses of the perfect crystal, for its lattice, in the DFT code (3 atoms): 6 s on 16 vCPUs (AMD EPYC).", "RPBE single point, with a search for lower electronic states, in the DFT code, 2 runs (96 atoms): 163 to 285 s each on 8 vCPUs (AMD EPYC).", "r²SCAN relaxation (252 atoms): 13 s on one H200.", "r²SCAN relaxation, 9 runs (252 atoms): 196 to 525 s each on 16 vCPUs (AMD EPYC, Intel Xeon).", "r²SCAN single point, with a search for lower electronic states, in the DFT code, 2 runs (252 atoms): 66 to 96 s each on one H200.", "r²SCAN single point, with a search for lower electronic states, in the DFT code, 9 runs (252 atoms): 64 to 148 s each on one H100.", "PBEsol single point, with a search for lower electronic states, in the DFT code, 3 runs (252 atoms): 33 to 51 s each on one H100.", "PBEsol single point, with a search for lower electronic states, in the DFT code, 2 runs (252 atoms): 31 to 41 s each on one H200.", "RPBE single point, with a search for lower electronic states, in the DFT code, 3 runs (252 atoms): 33 to 53 s each on one H100.", "RPBE single point, with a search for lower electronic states, in the DFT code, 2 runs (252 atoms): 40 to 48 s each on one H200.", "r²SCAN relaxation, 9 runs (252 atoms): 17 to 27 s each on one H100."]}